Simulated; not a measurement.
{"material": "amorphous Hf₇₆Ti₁₄Zr₁₀ oxide", "family": "amorphous high-κ oxides", "design": {"base": "Hf", "second": "Ti", "second_percent": 14, "third": "Zr", "third_percent": 10, "fourth": null, "fourth_percent": 0, "nitrogen": 0}, "nominal_atomic_percent": {"Hf": 25.33, "O": 66.67, "Ti": 4.67, "Zr": 3.33}, "method": "One cell of this glass, which learned potentials quenched from the melt and DFT then relaxed. One cell's values scatter about the glass's. Springs kept the hot anions from pairing. So fast a quench leaves more disorder than a real glass has, and the composition may really crystallise or unmix. VASP then calculated the cells in r²SCAN+rVV10 at one k-point, without spin. A cell counts as relaxed if no force is over 0.15 eV/Å. A learned potential proposes how the ions follow a strain or a field, and directions in which it slides are pinned. That can leave one cell's modulus a fifth too high. The moduli are Voigt's averages, an upper bound. Neighbours are counted within 1.32 times the cation's usual distance to its three nearest anions, and their means are over the cations. The mean bond length averages each kind of bond's median. The formation energy is from the elements' crystals and molecules, whose runs had their own cutoff and k-meshes, with no correction. The electrons' responses are plain r²SCAN's. The spectrum is of independent electrons on a finer mesh, with the empty bands raised by HSE06's shift. Tauc's line is fitted where α is 30,000 to 200,000 per cm, and no gap is given where it ends well below the cells' lowest transitions. The index is at 633 nm, from ε∞ in a finite field, with that spectrum's dispersion.", "check_against_measurements": {"summary": "Against measurements on dense films and bulk glasses of oxides and oxynitrides, this method's mean error, and its root-mean-square error in a change, were: density 1% low and 5% (45 cases); Young's modulus 18% low and 21% (29 cases); index 1% high and 3% (34 cases); dielectric constant κ 3% low and 37% (76 cases); Tauc gap 13% low and 23% (31 cases, and 1 with no value). Over amorphous materials of all sorts, they were 1% high and 2% for 50 bond lengths, and 1% high and 13% for 53 coordination numbers. No formation energy or thermal conductivity was compared.", "properties": {"density": {"bar": "met", "least_change_taken_as_resolved": "12%"}, "Young's modulus": {"bar": "missed, with an error in a change of 21% (23% among films), against a bar of 11% and 64% for predicting no change", "least_change_taken_as_resolved": "26%"}, "refractive index": {"bar": "missed, with an error in a change of 4.1% among films, against a bar of 3.5% and 19% for predicting no change", "least_change_taken_as_resolved": "7%"}, "dielectric constant κ": {"bar": "missed, with an error in a change of 37% (45% among films), against a bar of 15% and 90% for predicting no change", "least_change_taken_as_resolved": "57%"}, "Tauc gap": {"bar": "missed, with an error in a change of 23%, against a bar of 9% and 39% for predicting no change", "least_change_taken_as_resolved": "26%"}, "mean bond length": {"bar": "missed, with an error in a change of 2.7% among films, against a bar of 2% and 22% for predicting no change", "least_change_taken_as_resolved": "4%"}, "mean coordination number": {"bar": "missed, with an error in a change of 13% (15% among films), against a bar of 10% and 69% for predicting no change", "least_change_taken_as_resolved": "17%"}}}, "atoms_in_the_cell": {"Hf": 25, "O": 66, "Ti": 4, "Zr": 4}, "density_g_per_cm3": 8.035, "youngs_modulus_gpa": 124.631, "mean_coordination": 6.091, "mean_bond_length_angstrom": 2.084, "formation_energy_ev_per_atom": -3.65, "bulk_modulus_gpa": 129.492, "shear_modulus_gpa": 46.519, "failures": [], "structure_from_the_learned_potential": {"cubic_cell_side_angstrom": 10.798, "positions_angstrom": {"Hf": [[0.188, 8.015, 6.1], [5.593, 5.548, 6.531], [2.322, 5.785, 8.091], [2.84, 9.398, 4.435], [7.865, 9.75, 2.266], [4.875, 3.909, 2.981], [10.79, 3.984, 2.953], [7.749, 8.183, 5.984], [5.984, 7.181, 3.094], [2.945, 0.567, 9.953], [8.317, 5.451, 4.252], [5.999, 1.338, 0.508], [1.621, 8.521, 0.181], [3.597, 8.581, 8.21], [10.034, 4.198, 9.782], [6.552, 0.757, 4.327], [2.23, 3.918, 0.267], [0.118, 0.856, 7.773], [8.846, 1.251, 9.965], [7.542, 4.574, 1.037], [4.174, 6.563, 0.215], [2.134, 6.492, 2.946], [6.948, 6.727, 9.411], [2.084, 1.15, 2.226], [2.643, 3.98, 5.515]], "O": [[0.224, 10.104, 6.374], [2.707, 7.224, 9.65], [3.565, 8.346, 1.038], [1.802, 7.696, 4.664], [0.305, 3.998, 0.953], [1.887, 4.594, 3.728], [3.24, 3.021, 2.072], [10.788, 7.718, 10.156], [8.219, 7.214, 2.881], [4.505, 10.772, 0.399], [4.29, 6.069, 2.431], [2.705, 2.024, 5.431], [6.827, 1.271, 9.478], [10.049, 9.01, 4.318], [6.203, 8.606, 1.647], [2.094, 1.255, 8.13], [9.748, 4.057, 4.79], [8.539, 5.579, 10.33], [1.198, 4.663, 9.386], [4.425, 10.512, 8.435], [7.37, 9.711, 7.157], [7.331, 4.483, 5.767], [5.363, 0.187, 5.795], [9.487, 8.146, 7.481], [9.606, 9.09, 1.592], [4.391, 2.242, 10.048], [1.876, 10.449, 0.862], [10.564, 2.23, 9.376], [1.34, 10.557, 3.725], [0.019, 6.096, 3.059], [3.758, 4.805, 9.911], [5.132, 2.185, 7.466], [7.955, 8.349, 9.884], [8.526, 3.057, 0.018], [6.101, 0.242, 2.338], [1.138, 8.094, 2.15], [4.082, 6.814, 7.172], [3.693, 4.277, 7.365], [4.424, 4.76, 4.886], [7.926, 0.349, 0.731], [7.525, 1.683, 5.816], [6.46, 6.797, 5.013], [7.069, 9.271, 4.237], [6.587, 5.161, 2.963], [6.031, 3.199, 1.279], [9.321, 4.268, 7.957], [6.123, 5.95, 0.386], [8.867, 4.384, 2.493], [10.499, 1.809, 6.016], [2.282, 5.842, 1.032], [1.581, 7.603, 7.447], [10.071, 10.442, 9.3], [5.143, 7.693, 9.504], [3.113, 9.682, 6.349], [3.645, 0.026, 3.045], [8.592, 0.473, 3.566], [1.914, 1.936, 0.253], [6.908, 6.951, 7.392], [0.406, 1.971, 3.101], [6.115, 4.736, 8.46], [8.737, 1.399, 7.892], [1.352, 5.049, 6.52], [9.289, 6.854, 5.396], [4.358, 8.425, 3.558], [2.155, 9.62, 9.286], [5.579, 2.401, 3.91]], "Ti": [[4.622, 9.66, 1.91], [9.58, 8.643, 9.246], [4.776, 3.527, 8.739], [10.102, 7.88, 2.836]], "Zr": [[3.681, 0.878, 6.755], [10.41, 0.378, 4.502], [8.864, 3.182, 6.416], [6.73, 0.704, 7.483]]}}, "structure_relaxed_by_dft": {"cubic_cell_side_angstrom": 10.788, "positions_angstrom": {"Hf": [[0.201, 7.997, 6.102], [5.599, 5.539, 6.521], [2.336, 5.789, 8.095], [2.841, 9.386, 4.427], [7.864, 9.728, 2.245], [4.883, 3.904, 2.98], [10.775, 3.973, 2.949], [7.755, 8.164, 5.975], [5.981, 7.182, 3.097], [2.935, 0.571, 9.951], [8.313, 5.444, 4.241], [5.994, 1.339, 0.515], [1.613, 8.507, 0.189], [3.582, 8.582, 8.191], [10.022, 4.194, 9.767], [6.546, 0.733, 4.325], [2.218, 3.931, 0.262], [0.111, 0.863, 7.764], [8.835, 1.249, 9.959], [7.536, 4.578, 1.031], [4.174, 6.564, 0.211], [2.154, 6.48, 2.956], [6.944, 6.728, 9.404], [2.086, 1.157, 2.232], [2.631, 3.993, 5.516]], "O": [[0.224, 10.089, 6.376], [2.698, 7.217, 9.644], [3.563, 8.347, 1.023], [1.805, 7.682, 4.671], [0.301, 4.007, 0.949], [1.874, 4.587, 3.727], [3.236, 3.014, 2.085], [10.77, 7.703, 10.144], [8.212, 7.211, 2.871], [4.501, 10.77, 0.395], [4.287, 6.061, 2.419], [2.693, 2.032, 5.416], [6.812, 1.258, 9.475], [10.038, 8.994, 4.329], [6.193, 8.593, 1.64], [2.087, 1.257, 8.128], [9.734, 4.039, 4.775], [8.529, 5.582, 10.311], [1.197, 4.649, 9.369], [4.42, 10.518, 8.427], [7.368, 9.692, 7.149], [7.316, 4.469, 5.76], [5.346, 0.179, 5.792], [9.478, 8.125, 7.471], [9.626, 9.086, 1.596], [4.381, 2.247, 10.046], [1.869, 10.437, 0.868], [10.552, 2.226, 9.375], [1.346, 10.546, 3.733], [0.024, 6.091, 3.042], [3.751, 4.811, 9.893], [5.126, 2.194, 7.455], [7.944, 8.356, 9.887], [8.503, 3.065, 0.009], [6.088, 0.233, 2.333], [1.164, 8.086, 2.165], [4.088, 6.803, 7.173], [3.686, 4.268, 7.358], [4.411, 4.77, 4.878], [7.915, 0.338, 0.73], [7.514, 1.664, 5.813], [6.467, 6.784, 5.012], [7.045, 9.244, 4.216], [6.583, 5.163, 2.957], [6.024, 3.202, 1.281], [9.319, 4.27, 7.938], [6.118, 5.947, 0.386], [8.86, 4.391, 2.486], [10.488, 1.806, 6.012], [2.275, 5.851, 1.029], [1.605, 7.624, 7.45], [10.062, 10.431, 9.289], [5.137, 7.687, 9.491], [3.104, 9.678, 6.343], [3.644, 0.022, 3.043], [8.577, 0.456, 3.559], [1.914, 1.94, 0.265], [6.917, 6.931, 7.387], [0.392, 1.96, 3.084], [6.109, 4.738, 8.461], [8.728, 1.402, 7.89], [1.352, 5.088, 6.51], [9.292, 6.836, 5.381], [4.339, 8.399, 3.542], [2.161, 9.609, 9.291], [5.578, 2.391, 3.908]], "Ti": [[4.615, 9.657, 1.899], [9.568, 8.638, 9.232], [4.772, 3.524, 8.736], [10.108, 7.865, 2.836]], "Zr": [[3.669, 0.888, 6.75], [10.399, 0.374, 4.497], [8.843, 3.172, 6.405], [6.712, 0.689, 7.484]]}}, "run_times": ["melt and quench on the learned potential PET-MAD-S 1.6 (with VASP's single points, to correct its pressure), 6 runs (99 to 102 atoms): 4,741 to 9,711 s each on 4 vCPUs (AMD EPYC, Intel Xeon).", "r²SCAN+rVV10 relaxation in VASP, 6 runs (99 to 102 atoms): 493 to 1,578 s each on 16 vCPUs (AMD EPYC, Intel Xeon).", "r²SCAN response to a field in VASP, 4 runs (99 to 102 atoms): 1,211 to 1,875 s each on 16 vCPUs (AMD EPYC, Intel Xeon).", "r²SCAN+rVV10 force constants in VASP, 4 runs (99 to 102 atoms): 728 to 1,038 s each on 16 vCPUs (AMD EPYC, Intel Xeon).", "r²SCAN+rVV10 elastic constants in VASP, 6 runs (99 to 102 atoms): 1,044 to 2,282 s each on 16 vCPUs (AMD EPYC, Intel Xeon).", "HSE06 levels in VASP, 4 runs (99 to 102 atoms): 288 to 380 s each on 16 vCPUs (AMD EPYC).", "r²SCAN optical spectrum in VASP, 4 runs (99 to 102 atoms): 819 to 1,170 s each on 16 vCPUs (AMD EPYC)."]}